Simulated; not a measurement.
{"formula": "HfCuAu4", "space_group": "C2/m", "property": "optical response and colour of a metal", "method": {"name": "r²SCAN", "program": "dft", "known_error": "In our tests on 21 metals, its reflectance near 633 nm missed the measured one by 4 percentage points in the median, but by 19 to 28 in copper, TiN and AuAl₂, and in an earlier test by 38 in VN."}, "notes": ["The spectrum is that of independent particles, without local fields or spin–orbit coupling. The free electrons' damping isn't calculated, but taken as 0.1 eV. The transitions between bands are smeared by 0.1 eV, and their lifetimes, which would smooth peaks and dips, are left out.", "A reflectance is a flat surface's at normal incidence, and the colour is that of its mirror reflection in daylight. They and ε are means over polarisations. The film is free-standing and has that mean ε, and the sunlight is AM1.5G. The sphere is far smaller than the wavelength, and a value for a range is a mean over photon energy. The dip is the lowest clear local minimum from 390 to 750 nm, and its place is only rough.", "r²SCAN puts the filled d bands of Au too high, so any transitions from them begin too low, in a true metal by some tenths of an eV.", "The lowest plasmon is taken as the first energy at which ε₁ rises through zero with an ε₂ under 2, or under 5 if that zero is sharp."], "structure": {"cell": {"a": 4.895, "b": 8.644, "c": 4.917, "beta": 98.41}, "sites": [["Hf", "2a", 0, 0, 0], ["Cu", "2d", 0, 0.5, 0.5], ["Au", "4g", 0, 0.3371, 0], ["Au", "4h", 0, 0.1635, 0.5]], "relaxed_in": "r²SCAN", "starting_structure": "a calculated one from the Alexandria database"}, "values": {"unscreened_plasma_energy_of_free_electrons_eV": 5.15, "least_unscreened_plasma_energy_over_polarisations_eV": 4.48, "polarisation_of_plasmon_and_onset": "in the direction in which the crystal conducts best", "lowest_plasmon_eV": null, "interband_onset_eV": null, "reflectance_percent": {"450 nm": 47, "550 nm": 41, "633 nm": 42, "650 nm": 43}, "permittivity_at_633_nm": {"ε1": 3.6, "ε2": 12}, "dip_in_reflectance": {"wavelength_nm": 600, "reflectance_percent": 41}, "interband_ε2": {"0.5 eV": 50, "0.75 eV": 29, "1 eV": 18, "1.25 eV": 14, "1.5 eV": 12, "2 eV": 12, "3 eV": 16, "5 eV": 9.1}, "colour_CIELAB": {"L*": 71, "a*": 1, "b*": -5, "C*": 6}, "sunlight_absorbed_by_an_opaque_piece_percent": 45, "daylight_through_a_10_nm_film_percent": 32, "width_of_hyperbolic_range_eV": 0.0, "absorption_of_a_small_sphere_in_water_um2_per_um3": {"400 to 700 nm": 14, "700 to 1350 nm": 8.4}, "mean_interband_ε2_from_800_to_2500_nm": 22}, "ground_state": {"method": "r²SCAN", "program": "dft", "energy_above_hull_meV_per_atom": 63, "magnetic_order": "none"}, "notes_on_the_results": {"notes": ["The free electrons' plasma energy is 5.15 eV (6.0 at 42° from a, 4.8 at 34° from c and 4.5 along b). The plasmon is given for light polarised in the direction in which the crystal conducts best. That polarisation's ε₁ first rises through zero at 1.78 eV, but with an ε₂ of 11 that is too damped to count as a plasmon. That polarisation has no plasmon up to 23 eV.", "Up to 8 eV, the mean ε₂ of the transitions between bands has a local peak of 17 at 2.8 eV. For light polarised in the direction in which the crystal conducts best, the ε₂ of the transitions between bands is already over 1 at 0.3 eV, the lowest energy that is looked at, so no onset is given.", "At 633 nm, depending on the polarisation, the reflectance runs from 39 to 44%, a contrast of 5 points.", "The absorption of a small sphere of it in water has no strong, clear peak between 0.5 and 5 eV, but rises to 50 μm² per μm³ by 5 eV. The sphere's plasmon needs ε₁ near −3.5 and a small ε₂.", "From 4.39 eV to 5.71 eV, ε₁ is negative for one polarisation and positive for another, and that is the widest of several such stretches. But to count as hyperbolic it has to be larger in size than ε₂ in both, and no such range is 0.05 eV wide. Within that stretch it comes nearest at 5.44 eV, where ε is −1.9 + 7.8i perpendicular to the ab plane and 1.4 + 8.8i along b."]}, "run_times": {"this_property": ["r²SCAN single point with independent-particle optics (6 atoms, 600 k-points, 98 bands, k·p interpolation between the k-points): 2.0 min on 4 vCPUs (AMD EPYC)."]}}